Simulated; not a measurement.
{"material": "amorphous SiO₂/largely crystalline HfO₂ with an oxide layer of 75% La and 25% P", "family": "dipole layers between amorphous silica and largely crystalline hafnia", "design": {"dopant": "La", "codopant": "P", "share": 25}, "added_cations_1e14_per_cm2": {"La": 5.44, "P": 1.81}, "method": "Learned potentials made this structure. NEP89 quenched the two films, and PET-MAD relaxed them, and then, with every mass set to 25 u, melted the middle of the stack at 5000 K, held it at 3200 K for 4.5 ps, cooled it to 1400 K in 9 ps and then to 100 K, and relaxed it. r²SCAN at 500 eV (PAW, Γ point, dipole correction) then relaxed it for up to 12 steps, towards 0.12 eV/Å. Atoms tagged 0 stayed where the potentials put them, and those tagged 2 moved as one body. The undoped stacks' and crystalline oxides' values were calculated beforehand in the DFT code, with the same PAW files. A threshold shift is the vacuum step of a blank, which is the same stack with a layer of HfO₂, less this stack's. In trials with P alone, no chain of bonds joined the silica to the hafnia in 3 of 16 cells. The shift of such a cell is that of two separate faces with the oxide between them, and not of a bonded gate stack.", "check_against_measurements": "This method missed its check: for six elements, differences between mean shifts were 0.32 V off, where 0.25 was allowed and predicting no change gives 0.44. That supports a large change's direction, and not its size. The other quantities are unchecked. No measured shift was compared for P.", "limits": "There is no silicon channel, gate metal or fixed charge, and the layer was put at the interface by hand. The potentials have no explicit long-range electrostatics. PET-MAD's energies favour large dipoles more than r²SCAN's do, so it probably exaggerates differences between layers. The slab's free faces can set its gap. The melt's height is fixed by an assumed volume for each oxide, which the added thickness mostly repeats.", "note": "This is one small glass. Its step scatters from glass to glass by 0.6 to 1.2 V, depending on the layer, so only the mean of many is a prediction. A state's shares are as the DFT code divides it among the atoms, and another division would give other shares.", "zero_of_the_shifts": "The blank only adds HfO₂ to HfO₂, which should shift nothing, yet its vacuum step lies 0.26 ± 0.05 V from that of the stack with no layer, for an unknown cause. So the zero of these shifts is unsure by about that much, and those from the blank were mostly more negative than the measured ones.", "threshold_shift_of_all_cells_V": {"mean": -0.515, "standard_error": 0.074, "cells": 128, "mean_from_the_stack_with_no_layer": -0.25}, "r2SCAN": {"vacuum_step_hafnia_less_silica_eV": 0.234, "slab_gap_eV": 3.282, "highest_filled_state_shares": {"O": 0.94, "Si": 0.0, "Hf": 0.02, "P": 0.01, "La": 0.02}, "lowest_empty_state_shares": {"O": 0.59, "Si": 0.39, "Hf": 0.0, "P": 0.0, "La": 0.02}, "threshold_shift_V": -1.783, "largest_force_left_eV_per_angstrom": 0.113, "dopants": {"La": {"effective_coordination_number": 5.35, "oxygen_bond_angstrom": 2.437, "share_of_its_oxygens_on_Si": 0.3, "share_of_its_oxygens_on_Hf": 0.67}, "P": {"effective_coordination_number": 3.95, "oxygen_bond_angstrom": 1.547, "share_of_its_oxygens_on_Si": 0.12, "share_of_its_oxygens_on_Hf": 0.5}}, "Si_O_Si_bridges": 43, "oxygens_on_one_Si": 10, "O_O_bonds": 0}, "structure_from_the_learned_potentials": {"cell_angstrom": [10.5, 10.5, 30.0], "elements": "O O Si O O O O O O O Si O O O Si Si O O Si Si O O Si Si O O Si O Si Si O Si Si Si Si Si O Si Si O Si O Si O O O O O Si O O O O O O Si O O O O O O O Si O O Si O O O O O Hf O O Hf O O O O O Hf Hf Hf O Hf O O O O Hf O O O Hf O O Hf Hf O O O O O O O Hf O O O Hf Hf Hf O O O O O O O O Hf O O O Hf Hf Hf O Hf O Hf O O Hf O O O O Hf Hf Hf O O O P P La O La O O O O La La O O La O La O O O O O", "tags": "0101110100101101000010010111110001110000000001010000111101111101111110002112122122111122222122111122112112122111211221212211211212222112112212211111111111111111111111", "positions_angstrom": [[8.918, 8.432, 8.509], [3.48, 9.983, 12.573], [9.775, 1.052, 7.276], [7.985, 10.14, 10.314], [10.249, 8.613, 10.755], [5.624, 0.612, 11.185], [4.837, 8.443, 8.107], [8.835, 8.44, 19.454], [6.283, 1.078, 8.723], [0.777, 1.049, 6.688], [6.92, 7.817, 12.156], [5.702, 6.305, 5.679], [0.052, 1.132, 11.552], [4.998, 6.582, 10.101], [7.134, 6.383, 6.551], [1.125, 3.115, 14.86], [3.78, 4.45, 5.424], [2.109, 9.531, 5.563], [1.842, 8.138, 6.405], [5.511, 2.351, 8.077], [5.892, 8.518, 18.104], [2.535, 3.349, 7.378], [4.111, 5.93, 6.075], [7.977, 3.776, 10.582], [6.579, 3.515, 7.855], [2.742, 9.83, 15.668], [0.432, 1.343, 10.09], [3.921, 5.065, 11.79], [1.367, 0.159, 15.859], [8.751, 8.704, 10.079], [4.159, 5.885, 7.698], [8.142, 3.76, 7.577], [2.794, 3.078, 8.947], [10.192, 4.81, 12.672], [2.382, 5.22, 11.194], [0.504, 7.438, 11.652], [8.94, 2.442, 6.976], [2.239, 0.499, 6.261], [9.228, 8.556, 6.919], [8.087, 7.658, 6.149], [5.133, 6.892, 8.542], [8.111, 5.044, 6.552], [3.501, 2.99, 6.113], [4.367, 2.756, 9.146], [4.866, 2.257, 6.603], [9.867, 5.733, 14.045], [2.849, 6.98, 5.756], [6.506, 4.479, 10.75], [3.508, 9.333, 8.437], [3.264, 0.193, 7.543], [6.653, 6.576, 8.093], [2.259, 8.384, 7.974], [7.727, 7.652, 10.754], [1.982, 6.838, 11.109], [1.277, 4.533, 12.135], [4.545, 9.901, 11.409], [0.204, 7.961, 6.461], [2.402, 4.423, 9.767], [7.688, 2.169, 10.674], [6.165, 6.35, 12.495], [5.547, 8.678, 11.88], [0.816, 8.025, 13.16], [8.663, 4.085, 9.088], [6.896, 0.841, 10.216], [3.69, 9.705, 9.996], [8.958, 3.999, 11.846], [5.399, 5.536, 11.284], [1.818, 1.899, 9.553], [10.01, 6.19, 11.653], [9.102, 10.183, 6.666], [2.8, 1.732, 5.331], [9.939, 0.973, 8.895], [10.285, 8.0, 24.243], [0.074, 9.701, 15.415], [0.529, 8.941, 18.27], [6.785, 2.752, 24.245], [1.339, 0.907, 17.28], [1.538, 4.046, 24.617], [3.285, 1.277, 22.856], [4.941, 4.825, 21.024], [10.284, 9.252, 22.659], [3.285, 2.751, 24.243], [5.188, 1.178, 19.274], [1.526, 7.174, 18.234], [3.361, 7.822, 17.613], [10.092, 7.533, 14.836], [8.535, 1.607, 24.669], [3.285, 6.528, 22.857], [6.786, 6.527, 22.857], [8.534, 9.296, 24.617], [8.536, 5.415, 23.144], [8.662, 10.492, 21.082], [10.286, 6.53, 22.853], [1.534, 1.605, 24.667], [10.472, 9.165, 20.229], [1.16, 3.013, 19.798], [6.607, 6.086, 19.486], [10.18, 4.362, 20.233], [3.285, 8.001, 24.244], [5.035, 1.605, 24.669], [8.563, 5.279, 21.071], [1.454, 5.192, 21.086], [10.285, 1.278, 22.857], [5.062, 10.44, 20.939], [9.948, 0.732, 19.235], [5.036, 6.855, 24.669], [4.494, 9.448, 16.961], [6.784, 9.251, 22.661], [10.284, 4.002, 22.663], [6.059, 3.025, 19.119], [4.869, 6.579, 18.464], [9.755, 4.922, 17.013], [6.786, 8.0, 24.244], [8.962, 3.991, 18.568], [3.444, 10.318, 18.89], [5.031, 4.046, 24.618], [8.532, 4.047, 24.619], [5.326, 0.805, 17.323], [6.785, 1.278, 22.857], [3.12, 5.576, 18.929], [8.538, 6.855, 24.669], [5.035, 0.165, 23.144], [5.722, 5.632, 16.999], [1.555, 0.06, 20.851], [3.285, 4.001, 22.659], [3.052, 4.22, 20.401], [6.83, 4.366, 20.404], [1.534, 0.165, 23.142], [3.529, 2.299, 19.674], [5.035, 5.415, 23.145], [5.034, 9.295, 24.617], [8.534, 0.166, 23.144], [6.785, 4.0, 22.661], [2.613, 3.652, 14.458], [3.335, 9.112, 20.575], [1.533, 9.296, 24.615], [0.197, 5.746, 18.779], [10.441, 3.33, 13.737], [3.285, 9.25, 22.66], [10.285, 2.751, 24.245], [1.783, 1.244, 19.167], [1.534, 5.416, 23.145], [1.534, 6.855, 24.669], [1.638, 7.95, 20.265], [0.579, 3.67, 16.267], [3.847, 4.38, 15.196], [8.64, 1.123, 20.012], [6.855, 8.281, 20.466], [7.44, 0.746, 19.118], [9.367, 1.086, 13.805], [3.884, 3.762, 16.586], [7.842, 8.174, 13.402], [3.614, 5.888, 14.979], [8.071, 4.713, 16.003], [6.349, 3.25, 16.651], [8.69, 9.745, 17.21], [1.135, 1.441, 14.808], [4.571, 7.668, 20.324], [3.314, 8.178, 13.936], [5.238, 4.05, 14.578], [6.63, 6.525, 15.154], [8.516, 7.763, 16.022], [8.62, 2.511, 20.615], [8.288, 0.995, 15.617], [5.128, 8.534, 15.319], [0.593, 6.745, 16.374]]}, "structure_after_r2SCAN": {"cell_angstrom": [10.5, 10.5, 30.0], "elements": "O O Si O O O O O O O Si O O O Si Si O O Si Si O O Si Si O O Si O Si Si O Si Si Si Si Si O Si Si O Si O Si O O O O O Si O O O O O O Si O O O O O O O Si O O Si O O O O O Hf O O Hf O O O O O Hf Hf Hf O Hf O O O O Hf O O O Hf O O Hf Hf O O O O O O O Hf O O O Hf Hf Hf O O O O O O O O Hf O O O Hf Hf Hf O Hf O Hf O O Hf O O O O Hf Hf Hf O O O P P La O La O O O O La La O O La O La O O O O O", "tags": "0101110100101101000010010111110001110000000001010000111101111101111110002112122122111122222122111122112112122111211221212211211212222112112212211111111111111111111111", "positions_angstrom": [[8.918, 8.432, 8.509], [3.428, 9.888, 12.54], [9.775, 1.052, 7.276], [7.931, 10.138, 10.319], [10.216, 8.648, 10.686], [5.563, 0.64, 11.193], [4.837, 8.443, 8.107], [8.372, 8.433, 19.194], [6.283, 1.078, 8.723], [0.777, 1.049, 6.688], [6.906, 7.79, 12.073], [5.702, 6.305, 5.679], [0.019, 1.128, 11.538], [4.956, 6.598, 10.09], [7.134, 6.383, 6.551], [1.035, 3.071, 14.642], [3.78, 4.45, 5.424], [2.109, 9.531, 5.563], [1.842, 8.138, 6.405], [5.511, 2.351, 8.077], [5.4, 8.409, 17.912], [2.535, 3.349, 7.378], [4.111, 5.93, 6.075], [7.892, 3.781, 10.539], [6.579, 3.515, 7.855], [2.324, 9.74, 15.486], [0.431, 1.346, 10.092], [3.855, 5.079, 11.749], [0.988, 0.131, 15.607], [8.708, 8.713, 10.061], [4.159, 5.885, 7.698], [8.142, 3.76, 7.577], [2.794, 3.078, 8.947], [10.087, 4.842, 12.566], [2.324, 5.241, 11.144], [0.422, 7.433, 11.552], [8.94, 2.442, 6.976], [2.239, 0.499, 6.261], [9.228, 8.556, 6.919], [8.087, 7.658, 6.149], [5.133, 6.892, 8.542], [8.111, 5.044, 6.552], [3.501, 2.99, 6.113], [4.367, 2.756, 9.146], [4.866, 2.257, 6.603], [9.671, 5.76, 13.877], [2.849, 6.98, 5.756], [6.407, 4.456, 10.671], [3.508, 9.333, 8.437], [3.264, 0.193, 7.543], [6.653, 6.576, 8.093], [2.259, 8.384, 7.974], [7.69, 7.616, 10.66], [1.942, 6.869, 11.073], [1.193, 4.58, 12.055], [4.521, 9.884, 11.413], [0.204, 7.961, 6.461], [2.379, 4.441, 9.719], [7.634, 2.169, 10.678], [6.135, 6.347, 12.432], [5.596, 8.708, 11.801], [0.623, 8.012, 13.061], [8.663, 4.085, 9.088], [6.843, 0.839, 10.231], [3.687, 9.713, 9.981], [8.831, 4.035, 11.8], [5.337, 5.525, 11.255], [1.813, 1.904, 9.544], [9.947, 6.177, 11.459], [9.102, 10.183, 6.666], [2.8, 1.732, 5.331], [9.939, 0.973, 8.895], [9.733, 7.945, 23.966], [-0.347, 9.76, 15.126], [0.091, 8.97, 18.053], [6.232, 2.697, 23.969], [0.818, 0.877, 17.015], [0.985, 3.991, 24.34], [2.732, 1.222, 22.579], [4.369, 4.765, 20.754], [9.731, 9.197, 22.383], [2.732, 2.696, 23.966], [4.685, 1.154, 18.997], [1.054, 7.156, 17.997], [2.899, 7.746, 17.373], [9.656, 7.624, 14.591], [7.983, 1.552, 24.393], [2.732, 6.473, 22.581], [6.234, 6.472, 22.58], [7.981, 9.24, 24.341], [7.983, 5.36, 22.868], [8.092, 10.478, 20.808], [9.733, 6.475, 22.577], [0.981, 1.55, 24.391], [9.988, 9.12, 20.025], [0.682, 2.944, 19.602], [6.09, 6.025, 19.315], [9.664, 4.293, 19.91], [2.733, 7.946, 23.968], [4.482, 1.55, 24.392], [8.048, 5.185, 20.775], [0.896, 5.15, 20.803], [9.732, 1.223, 22.58], [4.537, 10.409, 20.66], [9.468, 0.715, 19.02], [4.483, 6.8, 24.393], [4.068, 9.389, 16.769], [6.232, 9.196, 22.384], [9.732, 3.947, 22.386], [5.605, 2.976, 18.884], [4.36, 6.476, 18.265], [9.545, 4.848, 16.687], [6.234, 7.945, 23.968], [8.742, 3.746, 18.122], [2.95, 10.266, 18.603], [4.478, 3.991, 24.341], [7.979, 3.992, 24.343], [4.906, 0.725, 17.08], [6.233, 1.223, 22.581], [2.584, 5.495, 18.653], [7.985, 6.8, 24.393], [4.482, 0.11, 22.868], [5.365, 5.547, 16.863], [1.066, 0.013, 20.595], [2.732, 3.946, 22.383], [2.483, 4.15, 20.137], [6.263, 4.298, 20.222], [0.981, 0.11, 22.865], [3.028, 2.26, 19.357], [4.482, 5.36, 22.868], [4.482, 9.24, 24.341], [7.981, 0.111, 22.868], [6.232, 3.945, 22.385], [2.534, 3.502, 14.166], [2.836, 9.07, 20.309], [0.98, 9.241, 24.339], [-0.312, 5.731, 18.493], [10.326, 3.375, 13.571], [2.733, 9.195, 22.383], [9.733, 2.696, 23.969], [1.289, 1.188, 18.907], [0.982, 5.361, 22.868], [0.981, 6.8, 24.393], [1.137, 7.904, 20.03], [0.529, 3.689, 16.03], [3.73, 4.244, 14.955], [8.132, 1.104, 19.742], [6.362, 8.223, 20.184], [6.98, 0.734, 18.786], [9.044, 1.289, 13.633], [3.721, 3.588, 16.32], [7.917, 8.155, 13.249], [3.447, 5.752, 14.754], [7.817, 4.735, 15.741], [6.232, 3.124, 16.478], [8.384, 9.807, 17.023], [0.919, 1.413, 14.554], [4.042, 7.602, 20.089], [3.001, 8.039, 13.821], [5.134, 3.978, 14.352], [6.29, 6.493, 15.132], [8.14, 7.85, 15.872], [8.078, 2.496, 20.331], [7.919, 1.239, 15.439], [4.779, 8.489, 15.144], [0.192, 6.793, 16.143]]}, "run_times": ["melt and quench of 2 cells with the learned potential PET-MAD, 64 runs (166 atoms): 2,518 to 6,995 s each on 4 vCPUs (AMD EPYC, Intel Xeon).", "r²SCAN relaxation, 128 runs (166 atoms): 120 to 967 s each on 16 vCPUs (AMD EPYC, Intel Xeon).", "HSE06 single point, 4 runs (166 atoms): 465 to 1,938 s each on 16 vCPUs (AMD EPYC, Intel Xeon)."]}